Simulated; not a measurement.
{"material": "amorphous La₀.₅Ti₀.₅O₁.₀₇N₀.₄₆ on GaN", "family": "amorphous insulators on GaN and silicon carbide", "design": {"channel": "GaN", "host": "La", "guest": "Ti", "share": 0.5, "nitrogen": 0.3}, "what": "one cell of amorphous La₀.₅Ti₀.₅O₁.₀₇N₀.₄₆", "formula": "La20Ti20N18O43", "method": "Quenched from the melt with the learned potential PET-MAD, which also gave the vibrations, and relaxed with its cell in r²SCAN (our DFT code). The gap with vibrations is from one snapshot, so its difference from the gap at rest is noisy. A gap is at Γ. It passes over one filled level for every 20 anions, and up to as many empty ones that are spread over fewer than ten atoms. The optical permittivity is from r²SCAN in VASP.", "check_against_measurements": {"summary": "Barriers for holes were compared with 18 photoemission values from three groups, mostly of simple oxides on GaN. A change of insulator within one group's values was 0.63 eV off, against 1.03 eV for predicting no change, but among the metal oxides alone it was hardly better than predicting no change. Barriers for electrons failed the same check (1.6 eV off, no better than no change), and oxynitrides, the interface's own dipole and the other properties are unchecked.", "properties": {"barrier for holes": {"bar": "missed, with an error in a change of 0.63 eV, where 0.5 was allowed and predicting no change gives 1.03", "least_change_taken_as_resolved": "0.65 eV"}}, "failed": {"barrier for electrons": "an error in a change of 1.63 eV, against a bar of 0.50 and 1.60 for predicting no change"}}, "known_limit": "Against 12 measured cases on GaN and SiC, ten of this method's conduction edges were within about 0.8 eV, as often high as low. MgO's was about 3 eV too low, and that of an oxide of Al and Ti 1.5 eV too high. So a change in the barrier for electrons between insulators was no better than predicting none.", "caveats": ["By our own rule, a cell is partly crystallised if its cations' strongest Bragg peak is over half a perfect crystal's. Glassy ones have 0.15 to 0.4 of it, and some lie between.", "The hybrid's gaps of these glasses can miss those of real films by about 2 eV either way. Silica's is 9.9 eV against a measured 8.9 (Afanas'ev and Stesmans, 2000), and MgO's barriers on GaN are 2.3 eV for holes and 0.1 for electrons, against a measured 1.2 and 2.8 (Supardan and colleagues, 2019)."], "quench_ps": 14.1, "partly_crystallised": false, "density_g_cm3": 5.101, "optical_permittivity_zz": 5.056, "gap_ev": {"r2scan": 2.725, "hse06": 3.557, "dielectric_dependent_pbe0": 3.882, "dielectric_dependent_pbe0_with_vibrations": 3.899}, "cations": {"La": {"anions_around": 7.05, "median_bond_angstrom": 2.533}, "Ti": {"anions_around": 4.95, "median_bond_angstrom": 1.925}}, "largest_force_left_ev_angstrom": 0.028, "structure_from_learned_potential": {"lattice_angstrom": [[11.562, 0.0, 0.0], [0.0, 11.562, 0.0], [0.0, 0.0, 11.562]], "sites_fractional": [["La", 0.364, 0.7881, 0.6294], ["La", 0.2263, 0.0568, 0.4064], ["O", 0.5115, 0.4638, 0.0853], ["Ti", 0.7744, 0.0933, 0.7431], ["Ti", 0.0809, 0.8054, 0.4177], ["N", 0.3068, 0.9481, 0.9878], ["O", 0.0182, 0.1206, 0.2733], ["Ti", 0.2468, 0.9161, 0.1455], ["O", 0.1768, 0.2352, 0.4363], ["O", 0.4376, 0.677, 0.3774], ["La", 0.2968, 0.3656, 0.5119], ["N", 0.1757, 0.1595, 0.9639], ["O", 0.1103, 0.4408, 0.5156], ["Ti", 0.8719, 0.6015, 0.4426], ["Ti", 0.9705, 0.9656, 0.2533], ["La", 0.0123, 0.3207, 0.3636], ["Ti", 0.0139, 0.1631, 0.882], ["Ti", 0.5843, 0.7419, 0.9974], ["O", 0.7443, 0.9703, 0.8409], ["N", 0.6461, 0.1755, 0.764], ["La", 0.7186, 0.7892, 0.711], ["O", 0.0971, 0.2847, 0.7934], ["O", 0.3041, 0.3561, 0.7252], ["O", 0.3941, 0.3164, 0.3086], ["N", 0.2533, 0.0708, 0.1968], ["Ti", 0.8952, 0.0477, 0.4928], ["O", 0.4954, 0.8358, 0.8922], ["N", 0.3598, 0.1455, 0.8269], ["La", 0.7053, 0.4931, 0.1549], ["O", 0.7997, 0.0323, 0.3738], ["Ti", 0.4463, 0.8288, 0.3432], ["Ti", 0.3352, 0.7844, 0.9394], ["N", 0.0371, 0.4806, 0.0257], ["La", 0.8877, 0.9051, 0.9775], ["Ti", 0.5301, 0.296, 0.3768], ["O", 0.5809, 0.3592, 0.8966], ["O", 0.1036, 0.2983, 0.1645], ["O", 0.3999, 0.843, 0.1946], ["N", 0.0262, 0.9587, 0.4533], ["Ti", 0.2313, 0.0299, 0.8774], ["Ti", 0.3758, 0.0749, 0.6775], ["O", 0.4936, 0.9694, 0.6845], ["O", 0.8988, 0.7717, 0.8128], ["O", 0.9456, 0.8059, 0.2925], ["La", 0.7393, 0.8033, 0.2315], ["O", 0.8373, 0.9775, 0.1646], ["N", 0.4232, 0.6407, 0.969], ["N", 0.7908, 0.6758, 0.5539], ["O", 0.5948, 0.6793, 0.1519], ["O", 0.0664, 0.5871, 0.7066], ["La", 0.7385, 0.1593, 0.2118], ["O", 0.5866, 0.1474, 0.0772], ["La", 0.0738, 0.8322, 0.7245], ["Ti", 0.2474, 0.2702, 0.8535], ["O", 0.1883, 0.8365, 0.3046], ["N", 0.6629, 0.629, 0.9134], ["La", 0.5896, 0.0184, 0.5038], ["O", 0.4695, 0.5178, 0.7702], ["N", 0.4129, 0.174, 0.5578], ["La", 0.6056, 0.6001, 0.4852], ["O", 0.5546, 0.733, 0.612], ["O", 0.2086, 0.5227, 0.1945], ["N", 0.7875, 0.4314, 0.7588], ["O", 0.2856, 0.5735, 0.6], ["O", 0.8931, 0.7126, 0.0616], ["O", 0.2287, 0.7455, 0.0711], ["O", 0.5339, 0.3997, 0.5014], ["La", 0.0602, 0.6801, 0.1619], ["Ti", 0.9345, 0.3366, 0.0718], ["La", 0.2679, 0.5461, 0.8101], ["Ti", 0.1136, 0.1232, 0.1283], ["O", 0.875, 0.4488, 0.4755], ["N", 0.8772, 0.2063, 0.7936], ["O", 0.7612, 0.6081, 0.3217], ["O", 0.2433, 0.9832, 0.6999], ["N", 0.1593, 0.7668, 0.5533], ["N", 0.2531, 0.7549, 0.8084], ["O", 0.0337, 0.639, 0.416], ["O", 0.0518, 0.0032, 0.8505], ["N", 0.9474, 0.1772, 0.0273], ["La", 0.5141, 0.3237, 0.7044], ["La", 0.4479, 0.2802, 0.1034], ["La", 0.3891, 0.6174, 0.1692], ["Ti", 0.5363, 0.5221, 0.9135], ["N", 0.07, 0.9499, 0.1232], ["O", 0.6198, 0.3418, 0.2552], ["O", 0.863, 0.3366, 0.2163], ["O", 0.7887, 0.9919, 0.6075], ["N", 0.8078, 0.3974, 0.9955], ["O", 0.9245, 0.2004, 0.5161], ["La", 0.9485, 0.3612, 0.6541], ["La", 0.8783, 0.5763, 0.8922], ["O", 0.5879, 0.1489, 0.36], ["La", 0.5529, 0.0264, 0.9125], ["Ti", 0.1317, 0.5978, 0.5636], ["Ti", 0.1668, 0.4189, 0.0856], ["Ti", 0.7468, 0.3198, 0.8568], ["O", 0.6778, 0.8658, 0.0385], ["O", 0.2844, 0.3831, 0.9696], ["O", 0.3909, 0.9233, 0.4576], ["O", 0.598, 0.8635, 0.3647]]}, "structure_after_r2scan": {"lattice_angstrom": [[11.208, -0.228, 0.426], [-0.228, 11.62, 0.1], [0.426, 0.1, 11.708]], "sites_fractional": [["La", 0.3548, 0.8027, 0.6316], ["La", 0.2308, 0.0859, 0.3943], ["O", 0.4821, 0.4573, 0.101], ["Ti", 0.7831, 0.0998, 0.7311], ["Ti", 0.0847, 0.8178, 0.4216], ["N", 0.3248, 0.9496, 0.9735], ["O", 0.0397, 0.1224, 0.282], ["Ti", 0.261, 0.9297, 0.1361], ["O", 0.1411, 0.244, 0.4817], ["O", 0.399, 0.6961, 0.3798], ["La", 0.2999, 0.3728, 0.5196], ["N", 0.1858, 0.158, 0.9599], ["O", 0.1621, 0.4832, 0.4409], ["Ti", 0.859, 0.5824, 0.4559], ["Ti", 0.9645, 0.9762, 0.2446], ["La", 0.0384, 0.3459, 0.3475], ["Ti", 0.0166, 0.1652, 0.8927], ["Ti", 0.5798, 0.7283, 0.0009], ["O", 0.7456, 0.9699, 0.8307], ["N", 0.651, 0.178, 0.7622], ["La", 0.6967, 0.7771, 0.7224], ["O", 0.1061, 0.2861, 0.7994], ["O", 0.3215, 0.3574, 0.716], ["O", 0.3748, 0.263, 0.3351], ["N", 0.2749, 0.0882, 0.1784], ["Ti", 0.8933, 0.03, 0.5039], ["O", 0.5132, 0.8214, 0.8777], ["N", 0.3686, 0.1468, 0.8139], ["La", 0.6888, 0.4825, 0.1632], ["O", 0.8217, 0.0234, 0.3724], ["Ti", 0.4196, 0.8456, 0.3394], ["Ti", 0.3373, 0.7804, 0.9371], ["N", 0.0439, 0.4798, 0.0041], ["La", 0.8767, 0.902, 0.9675], ["Ti", 0.5192, 0.2656, 0.3991], ["O", 0.5677, 0.3509, 0.9052], ["O", 0.1227, 0.3059, 0.1514], ["O", 0.4081, 0.8572, 0.1858], ["N", 0.0388, 0.9549, 0.4955], ["Ti", 0.2364, 0.0289, 0.8742], ["Ti", 0.3851, 0.085, 0.6665], ["O", 0.4937, 0.9774, 0.6825], ["O", 0.8963, 0.7675, 0.8055], ["O", 0.9543, 0.8242, 0.2967], ["La", 0.7355, 0.7945, 0.2248], ["O", 0.8345, 0.976, 0.1587], ["N", 0.419, 0.6425, 0.9845], ["N", 0.7605, 0.6366, 0.5681], ["O", 0.5877, 0.668, 0.1607], ["O", 0.0651, 0.5399, 0.6826], ["La", 0.7391, 0.1614, 0.201], ["O", 0.5935, 0.1376, 0.0714], ["La", 0.0557, 0.8674, 0.6983], ["Ti", 0.2612, 0.272, 0.8498], ["O", 0.2062, 0.8691, 0.3146], ["N", 0.6585, 0.611, 0.9275], ["La", 0.6017, 0.993, 0.4981], ["O", 0.4747, 0.5213, 0.7803], ["N", 0.4434, 0.188, 0.5471], ["La", 0.5795, 0.6211, 0.4707], ["O", 0.5537, 0.7706, 0.5894], ["O", 0.1833, 0.5305, 0.1898], ["N", 0.7903, 0.4168, 0.768], ["O", 0.2951, 0.5832, 0.5995], ["O", 0.8871, 0.7118, 0.0661], ["O", 0.2299, 0.7586, 0.0818], ["O", 0.5277, 0.4091, 0.4799], ["La", 0.0505, 0.6895, 0.1623], ["Ti", 0.9361, 0.3445, 0.0704], ["La", 0.2538, 0.5427, 0.7955], ["Ti", 0.1259, 0.1301, 0.1241], ["O", 0.8994, 0.4307, 0.4801], ["N", 0.8759, 0.1995, 0.8177], ["O", 0.7579, 0.6009, 0.3319], ["O", 0.2445, 0.9894, 0.6975], ["N", 0.159, 0.7651, 0.5518], ["N", 0.2489, 0.7512, 0.8166], ["O", 0.0145, 0.6572, 0.4272], ["O", 0.051, 0.0072, 0.8538], ["N", 0.9542, 0.1829, 0.0427], ["La", 0.5436, 0.3419, 0.6983], ["La", 0.4437, 0.2594, 0.1201], ["La", 0.3749, 0.6226, 0.1843], ["Ti", 0.5175, 0.5082, 0.9277], ["N", 0.0827, 0.962, 0.1208], ["O", 0.5994, 0.3177, 0.2448], ["O", 0.8722, 0.3528, 0.2196], ["O", 0.7849, 0.9524, 0.6067], ["N", 0.7998, 0.3882, 0.005], ["O", 0.8747, 0.1645, 0.5825], ["La", 0.9557, 0.3414, 0.6593], ["La", 0.8781, 0.5698, 0.8841], ["O", 0.6151, 0.1421, 0.3708], ["La", 0.5491, 0.0236, 0.9073], ["Ti", 0.1391, 0.6001, 0.5474], ["Ti", 0.1753, 0.4332, 0.07], ["Ti", 0.7416, 0.3075, 0.871], ["O", 0.6769, 0.8552, 0.0374], ["O", 0.2954, 0.392, 0.9529], ["O", 0.3851, 0.9474, 0.4576], ["O", 0.5839, 0.8543, 0.3539]]}, "run_times": ["r²SCAN and HSE06 on the channel's crystal in our DFT code (4 atoms): 11 s on 16 vCPUs (Intel Xeon).", "melt, quench and vibrations of the glass with PET-MAD, 6 runs (101 atoms): 1,423 to 3,233 s each on 4 vCPUs (AMD EPYC).", "r²SCAN relaxation of the glass in our DFT code, 6 runs (101 atoms): 284 to 689 s each on 16 vCPUs (AMD EPYC, Intel Xeon).", "levels of the glass in our DFT code, once with HSE06 and twice with dielectric-dependent PBE0, 6 runs (101 atoms): 313 to 1,144 s each on 16 vCPUs (AMD EPYC, Intel Xeon).", "melt and quench of the insulator on the channel with PET-MAD, 10 runs (282 atoms): 1,027 to 2,028 s each on 16 vCPUs (AMD EPYC).", "r²SCAN relaxation of the stack in our DFT code, 10 runs (372 atoms): 540 to 810 s each on 16 vCPUs (AMD EPYC, Intel Xeon)."]}